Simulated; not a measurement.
{"formula": "K3Ho2ScO6", "space_group": "C2/m", "property": "refractive index and optical absorption", "method": {"name": "r²SCAN by independent particles, moved to HSE06's gap, without excitons, local fields, phonons or spin–orbit coupling", "program": "our DFT code", "known_error": "We have no test with 4f electrons held in the core, and in our tests on 54 other crystals with direct gaps over 1.2 eV, it missed the refractive index measured below the gap by 3% on average."}, "notes": ["The 4f electrons of Ho are held in the core, so every transition from or to them is missing, and the real crystal can absorb light below these onsets.", "Coordinates of k are in the reciprocal axes of the conventional cell.", "The remaining notes are on the crystal's structure and ground state.", "Ho is calculated as trivalent, with its 4f electrons held in the core, so their moment and levels are left out. Its PAW file is pslibrary's, regenerated with an added f projector that was set by agreement with VASP.", "The gap in r²SCAN is usually too narrow, but the 4f levels that are left out, above all Pr's and Tb's, can really lie inside a wide gap, and make the real one narrower still."], "values": {"refractive_index_at_long_wavelengths": 1.82, "electronic_permittivity": 3.3, "refractive_index_at_589_nm": 1.85, "refractive_index_at_589_nm_by_polarisation": {"perpendicular to the ab plane": 1.79, "along a": 1.87, "along b": 1.87}, "birefringence_at_long_wavelengths": 0.073, "birefringence_at_589_nm": 0.079, "abbe_number": 42, "onset_of_direct_absorption_at_1_per_μm_eV": 5.79, "onset_above_band_gap_eV": 0.31, "onset_of_direct_absorption_at_10_per_μm_eV": 5.94, "direct_absorption_at_589_nm_per_μm": 0, "efficiency_of_an_ideal_solar_cell_0.5_μm_thick_by_direct_absorption_percent": 0.0}, "structure": {"cell": {"a": 5.818, "b": 10.077, "c": 6.46, "beta": 107.46}, "sites": [["K", "2a", 0, 0, 0], ["K", "4g", 0, 0.3353, 0], ["Ho", "4h", 0, 0.1667, 0.5], ["Sc", "2d", 0, 0.5, 0.5], ["O", "4i", 0.2405, 0, 0.6824], ["O", "8j", 0.2211, 0.3398, 0.6829]], "relaxed_in": "r²SCAN", "starting_structure": "a calculated one from the Alexandria database"}, "ground_state": {"method": "r²SCAN", "program": "our DFT code", "energy_above_hull_meV_per_atom": 11, "magnetic_order_without_4f_moments": "none"}, "notes_on_the_results": {"notes": ["Every transition is moved up by 1.12 eV, which makes the least direct gap 5.62 eV, as in HSE06. The band gap in HSE06 is 5.48 eV, and without phonons nothing is absorbed between the two.", "The transition across r²SCAN's least direct gap, at the zone-boundary point k = (0.5, 0.5, −0.5), is forbidden or nearly so: its Kane energy 2|p|²/m is under 0.01 eV. The first transition at that point whose mean Kane energy is 1 eV or more lies 0.22 eV higher.", "The polarisations' onsets lie close together: their spread, from where one reaches 1 per μm to where all do, is 0.05 eV.", "Up to 13 eV, the mean ε₂, smoothed by 0.1 eV, has peaks of 3.8 at 7.0 eV, 3.0 at 8.1 eV, 4.1 at 9.5 eV and 3.8 at 11.7 eV.", "The onsets share the error of HSE06's gap. In our tests on crystals other than halides to which it gave 4 to 6 eV, HSE06 missed 14 measured band gaps by 0.4 eV on average, nearly always too narrow, and 28 edges of absorption by as much, either way."]}, "run_times": {"this_property": ["Our DFT code, HSE06 single point with band energies (12 atoms, 30 k-points, bands at 6 k-points): 33 s on 16 vCPUs (Intel Xeon).", "Our DFT code, r²SCAN single point with independent-particle optics (12 atoms, 100 k-points, 102 bands, k·p interpolation between the k-points): 81 s on 4 vCPUs (Intel Xeon).", "Our DFT code, r²SCAN single point with independent-particle optics (12 atoms, 100 k-points, 1 k-point for the optics, 39 empty bands): 12 s on 4 vCPUs (Intel Xeon).", "Together these used 15 vCPU-minutes."]}}